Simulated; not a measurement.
{"formula": "MgCr2Se4", "space_group": "Fd-3m", "property": "band gap and magnetic moments under pressure", "method": {"name": "r²SCAN, from cells of slightly less and more volume with the shape and atoms relaxed, at 0 K", "program": "dft", "known_error": "In our tests of r²SCAN on nine mostly stiff crystals without moments, the gap's dE/d ln V was on average 1.0 eV from the measured one and its dE/dP 7 meV per GPa, though a soft crystal's error per GPa can be many times that, and those tests say nothing of a magnet's slopes."}, "notes": ["The remaining notes are on the crystal's structure and ground state.", "r²SCAN can choose the wrong magnetic order, or give one to a crystal that really has none."], "caution": "The crystal's structure or ground state is in some doubt; see the notes after the results.", "values": {"gap_slope_with_pressure_meV_per_GPa": 27.3, "gap_slope_with_log_volume_eV": -1.96, "least_direct_gap_slope_with_log_volume_eV": -1.63, "log_moment_slope_with_log_volume": 0.45, "hydrostatic_bulk_modulus_GPa": 71.7}, "structure": {"origin_choice": 2, "cell": {"a": 10.717}, "sites": [["Mg", "8a", 0.125, 0.125, 0.125], ["Cr", "16d", 0.5, 0.5, 0.5], ["Se", "32e", 0.2623, 0.2623, 0.2623]], "relaxed_in": "r²SCAN", "starting_structure": "a calculated one from the Materials Project"}, "ground_state": {"method": "r²SCAN", "program": "dft", "energy_above_hull_meV_per_atom": 0, "band_gap_eV": 1.17, "magnetic_order": "ferromagnetic"}, "notes_on_the_results": {"notes": ["With 2% less and more volume (steps of 0.02 in ln V), and the shape and atoms relaxed, in the same magnetic order, the pressure changes by +1.49 and −1.37 GPa, which is a bulk modulus of 71.7 GPa.", "The r²SCAN gap changes by +39 meV when squeezed and by −40 meV when stretched, so dE/d ln V is −1.96 eV and dE/dP is 27.3 meV per GPa.", "The least direct gap changes by +32 meV when squeezed and by −33 meV when stretched, so its dE/d ln V is −1.63 eV and its dE/dP is 22.7 meV per GPa.", "The integral of the spin density's size, which is 1.03 μB per atom, changes by −0.88% when squeezed and by +0.91% when stretched, so d ln m/d ln V is 0.45. The net moment doesn't change.", "The remaining notes are on the crystal's structure and ground state.", "Without a U, the gap in r²SCAN of a compound with moments on an open d shell can be several times too narrow."]}, "run_times": {"this_property": ["r²SCAN relaxation in a fixed cell, 3 runs (14 atoms, 5×5×5 k-mesh, spin-polarised): from 10 s (1 step) to 17 s (3 steps) on 16 vCPUs (AMD EPYC), summing to 44 s.", "r²SCAN single point with band energies, 3 runs (14 atoms, 5×5×5 k-mesh, bands at 11 k-points, spin-polarised): 23 to 25 s each on 4 vCPUs (AMD EPYC), summing to 71 s.", "Together these used 16 vCPU-minutes."]}}